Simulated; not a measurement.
{"formula": "BiSbTe3", "space_group": "P2/m", "property": "a dopant's or impurity's charge states, levels and formation energy", "of": {"defect": "interstitial Zn"}, "series": ["Guests between the atoms in BiSbTe3 (P2/m)", "Zn between the atoms in different crystals"], "results": {"r²SCAN+rVV10": {"method": {"name": "r²SCAN+rVV10 supercell at one k-point, searched from several starting structures in PBEsol, corrected for its size, and set against HSE06's band edges, with the energies of the states that are stable or nearly so from a larger supercell of 100 atoms at four k-points", "program": "VASP 6.6.1 for the supercells and the alignment of the band edges, and our DFT code for the host's permittivities, gap in HSE06 and competing phases, with our own scripts for the search, the relaxations and the size correction", "known_error": "As it's run here, against 10 measured levels of interstitials (all in Si or Ge), this method was 0.08 eV off on average, or 7% of the gap (18% at worst), where guessing mid-gap is 27% off. Any that it didn't find in the gap (2) count as at its edge. That passed our mark. For impurities of all sorts it missed our pass mark in Ge, since it lacked over a fifth of the levels and it often mistook the change from one guest to another: 29 levels were 24% of the gap off on average, and mostly too high. The tests of the method as it's run here weren't blind: the calculation, and our rules for which values count, were refined after results on those cases had been seen, though nothing was fitted to them. Formation energies were checked only for 8 interstitial 3d metals in Si, and were 0.43 eV (16%) from measured ones on average, and mostly too low.", "formation_energies": "They are VASP's, all lowered by 0.05 eV, which is our DFT code's difference from it on single points at a charge of +2, each with its own elements. That is because VASP's PAW files here are lighter."}, "values": {"host_band_gap_in_HSE06_eV": 0.6, "stable_charges": [2, 0], "further_charges_may_be_stable": true, "transition_levels": [{"charges": "+2/0", "above_valence_band_eV": 0.39, "below_conduction_band_eV": 0.22}], "formation_energy_with_fermi_level_at_valence_band_top_eV": {"+2": 0.45, "0": 1.22}, "formation_energy_with_fermi_level_in_mid_gap_eV": 1.06, "growth_for_these_energies": {"favours_the_defect": "most", "chemical_potentials_from_elements_at_0_K_eV": {"Zn": -0.85}, "in_equilibrium_with": ["elemental Sb", "solid Sb₂Te₃ from the Materials Project", "solid ZnTe from the Materials Project"]}}, "bader_charges": {"method": "Bader's partition of r²SCAN+rVV10's density in our DFT code, on VASP's structures and spins, in units of e. They are usually much smaller than formal charges.", "by_the_cell's_charge": {"+2": {"guest": 0.57, "nearest_neighbours": [{"element": "Te", "count": 4, "mean_charge": -0.45, "in_the_perfect_crystal": -0.39}]}, "0": {"guest": 0.44, "nearest_neighbours": [{"element": "Sb", "count": 1, "mean_charge": 0.28, "in_the_perfect_crystal": 0.6}, {"element": "Te", "count": 3, "mean_charge": -0.61, "in_the_perfect_crystal": -0.58}]}}}, "second_code": {"method": "Our DFT code repeated the stable states in r²SCAN+rVV10 as single points on VASP's structures and spins, with its own PAW files and its own energies of the elements. It then searched each for a lower electronic state, with the spin free and the atoms held. The structures, the band edges, any change in a larger supercell and any hydrogen-like estimate are taken from the first calculation, so those aren't checked.", "levels_above_valence_band": {"(+2/0)": {"VASP_eV": 0.39, "dft_eV": 0.39, "difference_as_percent_of_the_gap": 0.7}}, "formation_energy_from_the_elements_in_mid_gap": {"VASP_eV": 0.26, "dft_eV": 0.21, "difference_as_percent": -20.0}, "search_by_charge": {"+2": "It found no state more than 0.05 eV lower.", "0": "It found no state more than 0.05 eV lower."}}}, "HSE06": {"method": {"name": "HSE06 supercell at one k-point, with the atoms relaxed from where r²SCAN+rVV10 left them after a search in PBEsol, and corrected for its size, with r²SCAN+rVV10's changes of energy in a larger supercell of 100 atoms at four k-points", "program": "Our DFT code, after the semilocal runs in VASP 6.6.1, with our own scripts for the search, the relaxations and the size correction", "known_error": "As it's run here, against 9 measured levels of interstitials (all in Si or Ge), this method was 0.13 eV off on average, or 12% of the gap (28% at worst), where guessing mid-gap is 26% off. Any that it didn't find in the gap (2) count as at its edge. That missed our pass mark, since it lacked over a fifth of the levels. It gave no value for 1 more. For impurities of all sorts it missed our pass mark in Ge, since it lacked over a fifth of the levels and it often mistook the change from one guest to another: 30 levels were 24% of the gap off on average, and mostly too high. The tests of the method as it's run here weren't blind: the calculation, and our rules for which values count, were refined after results on those cases had been seen, though nothing was fitted to them."}, "values": {"host_band_gap_eV": 0.63, "stable_charges": [2, 0], "further_charges_may_be_stable": true, "transition_levels": [{"charges": "+2/0", "above_valence_band_eV": 0.42, "below_conduction_band_eV": 0.22}]}}, "DD-RSH-CAM": {"method": {"name": "DD-RSH-CAM supercell at one k-point, with the atoms relaxed from where r²SCAN+rVV10 left them after a search in PBEsol, and corrected for its size, with r²SCAN+rVV10's changes of energy in a larger supercell of 100 atoms at four k-points", "program": "Our DFT code, after the semilocal runs in VASP 6.6.1, with our own scripts for the search, the relaxations and the size correction", "known_error": "As it's run here, against 9 measured levels of interstitials (all in Si or Ge), this method was 0.23 eV off on average, or 20% of the gap (54% at worst), and mostly too high, where guessing mid-gap is 26% off. Any that it didn't find in the gap (2) count as at its edge. That missed our pass mark, since it lacked over a fifth of the levels. It gave no value for 1 more. For impurities of all sorts it missed our pass mark in Ge, since it lacked over a fifth of the levels and it often mistook the change from one guest to another: 30 levels were 23% of the gap off on average, and mostly too high. The tests of the method as it's run here weren't blind: the calculation, and our rules for which values count, were refined after results on those cases had been seen, though nothing was fitted to them."}, "values": {"host_band_gap_eV": 0.47, "stable_charges": [2, 0], "further_charges_may_be_stable": true, "transition_levels": [{"charges": "+2/0", "above_valence_band_eV": 0.3, "below_conduction_band_eV": 0.17}]}}}, "agreement": "The functionals r²SCAN+rVV10, HSE06 and DD-RSH-CAM agree that this defect can turn positive (a donor level), and that it is stable at a charge of +2 and 0. A level counts here however deep it is, and needn't dope the crystal. Further charges may be stable in each. The one level that can be compared is (+2/0): r²SCAN+rVV10, HSE06 and DD-RSH-CAM put it 65%, 67% and 64% of the way up their gaps, and differ by 3% of the gap. These results aren't independent: the hybrids start from r²SCAN+rVV10's structures and spins, or from each other's, and try no other charge, and r²SCAN+rVV10 takes HSE06's band edges.", "formation_energy_from_the_elements_in_mid_gap": {"about": "The guest comes from its element at 0 K, and any atom that it replaces returns to its own, so no compound limits their chemical potentials. The Fermi level is in the middle of HSE06's gap, and each method has its own lowest charge there. The elements have r²SCAN's structures and magnetic orders in each method, but for weak moments and moves worth under 0.05 eV, and any change that r²SCAN found in a larger supercell is added in each. Unless it's noted otherwise, the r²SCAN and rev-vdW-DF2 values are VASP's, shifted by our DFT code's difference from it on single points in r²SCAN. The HSE06 value comes from the same code and supercells as its levels, with no dispersion forces. The rev-vdW-DF2 value comes from single points in VASP on r²SCAN's structures and spins, at each charge within 0.5 eV of the lowest in r²SCAN. HSE06's and rev-vdW-DF2's formation energies haven't been checked against measurements.", "r²SCAN+rVV10": {"program": "VASP, shifted towards our DFT code", "charge": 2, "energy_eV": 0.21}, "HSE06": {"program": "our DFT code", "charge": 2, "energy_eV": 0.04, "by_charge_with_fermi_level_at_valence_band_top_eV": {"+2": -0.59, "0": 0.24}}, "rev-vdW-DF2": {"program": "VASP, shifted towards our DFT code", "charge": 2, "energy_eV": 0.35}, "agreement": {"on_the_sign": "too near zero to tell", "spread_eV": 0.31, "spread_as_percent_of_the_mean_size": 155}}, "explaining_quantities": {"about": "These are for the first supercell, and the charges that came out stable, except those whose energy is only an estimate. Each functional relaxes from the last one's structure, and stops once it's predicted to gain under 8 meV more (16 in r²SCAN, after its first step), so distances may be a few hundredths of an Å off its own minimum, or still the last one's. One k-point can split bonds that should be equal, by as much as 6% for a soft centre in a narrow gap, and so a splitting of that size doesn't show a real distortion. A guest's move off its site may be false too. Orbitals are Kohn–Sham ones at the supercell's one k-point, which misses the band edges, and count from that functional's own valence-band top with no correction for the cell's charge, so they aren't transition levels. The nearest atoms needn't all be bonded.", "host_band_edges_on_r²SCAN+rVV10's_structure_with_the_mean_potentials_aligned": {"r²SCAN+rVV10": {"valence_band_top_eV": 0.0, "conduction_band_bottom_eV": 0.44}, "HSE06": {"valence_band_top_eV": -0.16, "conduction_band_bottom_eV": 0.44}}, "host_static_permittivity_in_r²SCAN_principal_values": [27.1, 157.0, 159.9], "r²SCAN+rVV10": {"moments_and_shares": "within VASP's atomic spheres", "by_charge": {"+2": {"nearest_atoms_Å": {"Te": [2.55, 2.62, 2.64, 2.65]}, "largest_move_of_a_host_atom_Å": 0.4, "the_cell's_moment_μB": 0, "highest_filled_orbital": {"eV": -0.25, "percent_on_the_guest": 0}, "lowest_empty_orbital": {"eV": 0.65, "percent_on_the_guest": 0}}, "0": {"nearest_atoms_Å": {"Sb": [2.6], "Te": [2.68, 2.69, 2.7]}, "largest_move_of_a_host_atom_Å": 1.69, "the_cell's_moment_μB": 0, "highest_filled_orbital": {"eV": -0.16, "percent_on_the_guest": 1}, "lowest_empty_orbital": {"eV": 0.69, "percent_on_the_guest": 0}}}}, "HSE06": {"moments_and_shares": "Hirshfeld's and Voronoi's, in our DFT code", "by_charge": {"+2": {"nearest_atoms_Å": {"Te": [2.56, 2.63, 2.65, 2.67]}, "largest_move_of_a_host_atom_Å": 0.39, "the_cell's_moment_μB": 0, "highest_filled_orbital": {"eV": -0.24, "percent_on_the_guest": 1}, "lowest_empty_orbital": {"eV": 0.92, "percent_on_the_guest": 0}}, "0": {"nearest_atoms_Å": {"Sb": [2.62], "Te": [2.69, 2.71, 2.71]}, "largest_move_of_a_host_atom_Å": 1.74, "the_cell's_moment_μB": 0, "highest_filled_orbital": {"eV": -0.14, "percent_on_the_guest": 1}, "lowest_empty_orbital": {"eV": 0.97, "percent_on_the_guest": 1}}}}, "DD-RSH-CAM": {"moments_and_shares": "Hirshfeld's and Voronoi's, in our DFT code", "by_charge": {"+2": {"nearest_atoms_Å": {"Te": [2.59, 2.65, 2.67, 2.69]}, "largest_move_of_a_host_atom_Å": 0.44, "the_cell's_moment_μB": 0, "highest_filled_orbital": {"eV": -0.27, "percent_on_the_guest": 1}, "lowest_empty_orbital": {"eV": 0.73, "percent_on_the_guest": 0}}, "0": {"nearest_atoms_Å": {"Sb": [2.65], "Te": [2.72, 2.74, 2.74]}, "largest_move_of_a_host_atom_Å": 1.77, "the_cell's_moment_μB": 0, "highest_filled_orbital": {"eV": -0.16, "percent_on_the_guest": 1}, "lowest_empty_orbital": {"eV": 0.79, "percent_on_the_guest": 1}}}}}, "structure": {"host": {"relaxed_in": "r²SCAN+rVV10", "relaxed_by": "our DFT code", "cell": {"a": 7.526, "b": 4.339, "c": 10.692, "beta": 103.61}, "sites": [["Bi", "2m", 0.3967, 0, 0.1951], ["Sb", "2n", 0.1013, 0.5, 0.8084], ["Te", "1a", 0, 0, 0], ["Te", "1e", 0.5, 0.5, 0], ["Te", "2m", 0.2064, 0, 0.646], ["Te", "2n", 0.2771, 0.5, 0.3604]], "starting_structure": "an ordered model of a disordered alloy, made by putting other elements into a structure from the Materials Project or the Crystallography Open Database and relaxing it with the learned potential PET-OMat"}, "defect_in_r²SCAN+rVV10": {"supercell_vectors_Å": [[-7.526, 8.678, 0.004], [5.016, 4.339, 10.388], [2.51, 8.678, -10.393]], "the_16_nearest_atoms_from_the_guest_by_charge_Å": {"+2": [["Te", -0.1, 0.02, 2.55], ["Te", 1.23, -2.17, -0.8], ["Te", 1.21, 2.19, -0.84], ["Te", -2.49, 0.02, -0.92], ["Sb", -1.26, 2.18, -2.62], ["Bi", 2.54, -0.01, -2.62], ["Sb", -1.28, -2.19, -2.65], ["Te", -0.03, -0.02, -4.57], ["Bi", 2.67, 0.04, 3.84], ["Sb", -1.4, -2.31, 3.95], ["Te", -3.73, -2.17, 2.08], ["Te", -3.72, 2.2, 2.11], ["Te", -0.17, -4.33, 2.12], ["Sb", -1.39, 2.32, 4.0], ["Te", 3.8, -2.16, 2.06], ["Te", 3.82, 2.17, 2.03]], "0": [["Sb", 0.01, 0.03, -2.59], ["Te", -1.26, 2.12, 1.06], ["Te", 2.49, 0.01, 1.02], ["Te", -1.26, -2.14, 1.05], ["Bi", 1.25, -2.13, 3.08], ["Sb", -2.51, 0.02, 3.1], ["Bi", 1.24, 2.17, 3.12], ["Te", 1.28, -2.62, -2.77], ["Te", -2.88, -0.05, -2.81], ["Te", 1.39, 2.7, -2.74], ["Bi", -3.78, 2.16, -0.91], ["Bi", 3.76, 2.19, -0.96], ["Sb", 0.01, 4.39, -0.84], ["Bi", 3.76, -2.23, -0.97], ["Sb", -0.04, -4.4, -0.87], ["Bi", -3.81, -2.22, -0.93]]}}}, "notes": {"on all the methods": ["Charges from +2 to 0 were calculated, in a supercell of 50 atoms whose images lie 11.5 Å apart. There, at one mean-value k-point, away from Γ, VASP relaxed 74 defect structures with PBEsol, and then, with r²SCAN+rVV10, the best at each charge that the defect held. A relaxation stops, often at its first step in the second functional, once it is predicted to gain under 4 meV more in the first or 8 meV in the second (16 after its first step), and that gain is counted. One that runs out of steps may have up to 50 meV left. The size correction (after Kumagai and Oba) uses a static permittivity of 27 to 160 by axis. Across a direct gap of only 0.47 eV that permittivity may be too large, and so the correction too small. It may also be unconverged. Of the structures in PBEsol, 48 began from random places, at charges of +2 and 0, and five of these came to no usable end. An earlier best structure at each such charge was also relaxed further in PBEsol, towards a tolerance of 0.2 meV. Where PBEsol left other forms near the best there, the lowest few were relaxed in r²SCAN+rVV10 too. Last, four in PBEsol began from the best structure of a nearby charge. That stage found no clearly lower state that is counted. Since the first supercell's size can decide between close structures, one more of them, at a charge of +2, was relaxed in r²SCAN+rVV10 in a larger one too. No clearly lower state came of that.", "No run was made at a negative charge, since the search stops where PBEsol shows no level of the defect's own for more electrons, so such a state isn't ruled out.", "Only its likeliest places and some random ones were calculated, so a lower one may have been missed.", "A guest that takes a host atom's site, and leaves that atom between the others, can count as this defect too, but the search often misses such forms. The values aren't compared with those of the two as separate defects, which may cost less.", "Only the nearest neighbours are listed, so longer bonds may be left out.", "Every value leaves out spin–orbit coupling, which in r²SCAN+rVV10 narrows the host's gap by 0.35 eV (78%).", "The host was relaxed with its symmetry kept. On a coarser k-mesh that both codes took, VASP's gap with the supercell's PAW files differs from our DFT code's in HSE06 by −0.069 eV (−11.4%), and in DD-RSH-CAM by −0.055 eV (−11.9%). The conduction-band bottom is set by our DFT code's gap, so depths below it from VASP's cells would change by as much against VASP's own.", "DD-RSH-CAM's share of exact exchange comes from the electronic permittivity in r²SCAN, and wasn't made self-consistent. Fitted to the screening in the random-phase approximation on r²SCAN's bands, its inverse range is 1.17 Å⁻¹.", "Spin–orbit coupling closes the host's gap in r²SCAN, or nearly does, and may invert its bands, so that gap's change may understate how far the edges move.", "The search can still miss a lower structure. In 91 settled defects of a random sample, twelve further random starting structures at each charge that they held lowered the least energy at some Fermi level by over 0.1 eV in 11, in r²SCAN's first supercell. The median of those falls was 0.4 eV (17% of the gap), and the largest 1.9 eV. Counting unstable charges too, 27 of 424 states fell by over 0.1 eV. This record's search had one more round than was tested there, and how often that still misses a structure wasn't measured.", "To scale any error here, 0.1 eV is 17% of this crystal's gap in HSE06. The tests and other runs of ours that the methods' notes cite mostly used earlier builds of the programs."], "on r²SCAN+rVV10": ["Aligned by the mean electrostatic potential, HSE06's valence-band top lies 0.16 eV below r²SCAN+rVV10's, and its conduction-band bottom 0.01 eV above r²SCAN+rVV10's, whose gap is 0.44 eV with the supercell's settings. Unless it is said below, a deep level stays put while those edges move, so its depth changes by that edge's shift.", "With r²SCAN+rVV10, VASP also relaxed the states that are stable or nearly so in a larger supercell, of 100 atoms whose images lie 15.1 Å apart, and corrected them likewise. That changed their energies by +0.03 eV at +2, +0.11 eV at +1 and +0.07 eV at 0. In that cell they and the perfect crystal were last relaxed with four k-points in place of one, which by itself changed their energies by up to 0.01 eV, except that a state with a trapped or a widely spread carrier kept one, and takes that change from a state without it. The results include those changes, while the structures are the first cell's. Any other charge takes the change of the nearest one that was repeated. Counting from the valence-band top, the first cell alone gave (+2/0) at 0.37 eV.", "The level (+2/0) takes more than one electron at once (negative U), and there the charge +1 lies 0.21 eV higher by a hydrogen-like estimate.", "At a charge of +2, it has 4 Te at 2.55 to 2.65 Å. At a charge of 0, it has 1 Sb at 2.60 Å and 3 Te at 2.69 Å, and one Sb atom has moved 1.7 Å away from it.", "These energies put the crystal 2 meV per atom above its competing phases of other formulas, which is within the functional's error, so it is taken as level with them, which narrows the chemical potentials' range or fixes them. From its element at 0 K, whatever else that would form, it costs 0.85 eV less.", "The chemical potentials rest on energies at 0 K in r²SCAN+rVV10, by our DFT code, of the elements, the host and any competing phases, each relaxed within its symmetry and searched for lower magnetic states in small cells. Those phases were picked from lists of known and predicted crystals by earlier calculations and learned potentials' estimates, so one may have been missed. Unmeasured cells that seem to be only the host with a little of the guest weren't counted."], "on HSE06": ["Our DFT code then relaxed the perfect cell and three of the defect's structures in HSE06, on the same lattice but without dispersion forces. The perfect cell's atoms moved by up to 0.05 Å, which gained 0.05 eV, and the defect's structures were given the same moves beforehand. The valence-band top and the gap of 0.63 eV are HSE06's by our DFT code for the crystal's own cell, whose atoms were relaxed likewise, but on a k-mesh and with its symmetry kept. That widened the gap by 0.03 eV.", "At each structure's end our DFT code searched for a lower electronic state, with the net spin free. The atoms were held in that search, so it can miss a state that is lower only once they have moved. For the states that count it found none more than 0.03 eV lower.", "With r²SCAN+rVV10, VASP also relaxed the states that are stable or nearly so in a larger supercell, of 100 atoms whose images lie 15.1 Å apart, and corrected them likewise. That changed their energies by +0.03 eV at +2, +0.11 eV at +1 and +0.07 eV at 0. In that cell they and the perfect crystal were last relaxed with four k-points in place of one, which by itself changed their energies by up to 0.01 eV, except that a state with a trapped or a widely spread carrier kept one, and takes that change from a state without it. HSE06 wasn't run in that cell, and its energies at those charges are given the same changes. Any other charge takes the change of the nearest one that was repeated.", "As the Fermi level rises through the gap, the defect's charge goes from +2 to 0. (+2/0) lies 0.42 eV above the valence-band top and 0.22 eV below the conduction-band bottom. It takes more than one electron at once (negative U), and there the charge +1 lies 0.21 eV higher by a hydrogen-like estimate. No negative state was found to be stable in the gap.", "Counting from the valence-band top, the study from r²SCAN+rVV10's energies, in HSE06's gap of 0.60 eV on r²SCAN's structure, has (+2/0) at 0.39 eV.", "At a charge of +2, it has 4 Te at 2.56 to 2.67 Å. At a charge of 0, it has 1 Sb at 2.62 Å and 3 Te at 2.70 Å, and one Sb atom has moved 1.7 Å away from it.", "The defect's own relaxation in HSE06 gained 0.02 eV at +2, 0.01 eV at +1 and 0.03 eV at 0."], "on DD-RSH-CAM": ["Our DFT code then relaxed the perfect cell and three of the defect's structures in DD-RSH-CAM, on the same lattice but without dispersion forces. The perfect cell's atoms moved by up to 0.02 Å, which gained 0.00 eV, and the defect's structures were given the same moves beforehand. The valence-band top and the gap of 0.47 eV are DD-RSH-CAM's by our DFT code for the crystal's own cell, whose atoms were relaxed likewise, but on a k-mesh and with its symmetry kept. That widened the gap by 0.01 eV. DD-RSH-CAM's share of exact exchange falls from 100% at short range to 3% at long range, which is the inverse of the crystal's electronic permittivity, and is half way between at 0.4 Å.", "At each structure's end our DFT code searched for a lower electronic state, with the net spin free. The atoms were held in that search, so it can miss a state that is lower only once they have moved. For the states that count it found none more than 0.03 eV lower.", "With r²SCAN+rVV10, VASP also relaxed the states that are stable or nearly so in a larger supercell, of 100 atoms whose images lie 15.1 Å apart, and corrected them likewise. That changed their energies by +0.03 eV at +2, +0.11 eV at +1 and +0.07 eV at 0. In that cell they and the perfect crystal were last relaxed with four k-points in place of one, which by itself changed their energies by up to 0.01 eV, except that a state with a trapped or a widely spread carrier kept one, and takes that change from a state without it. DD-RSH-CAM wasn't run in that cell, and its energies at those charges are given the same changes. Any other charge takes the change of the nearest one that was repeated.", "As the Fermi level rises through the gap, the defect's charge goes from +2 to 0. (+2/0) lies 0.30 eV above the valence-band top and 0.17 eV below the conduction-band bottom. It takes more than one electron at once (negative U), and there the charge +1 lies 0.17 eV higher by a hydrogen-like estimate. No negative state was found to be stable in the gap.", "Counting from the valence-band top, the study from r²SCAN+rVV10's energies, in HSE06's gap of 0.6 eV, has (+2/0) at 0.39 eV. That puts (+2/0) 0.22 eV below HSE06's conduction-band bottom.", "At a charge of +2, it has 4 Te at 2.59 to 2.69 Å. At a charge of 0, it has 1 Sb at 2.65 Å and 3 Te at 2.73 Å, and one Sb atom has moved 1.8 Å away from it.", "The defect's own relaxation in DD-RSH-CAM gained 0.02 eV at +2, 0.01 eV at +1 and 0.04 eV at 0."]}, "run_times": ["HSE06 single point, with a search for lower states, in our DFT code (50 atoms): 265 s on 8 vCPUs (AMD EPYC).", "HSE06 relaxation, with a search for lower states, in our DFT code, 4 runs (50 to 51 atoms): 181 to 1,883 s each on 8 vCPUs (AMD EPYC, Intel Xeon).", "HSE06 band edges of the host in our DFT code (10 atoms): 12 s on 16 vCPUs (AMD EPYC).", "HSE06 relaxation of the host's own cell in our DFT code (10 atoms): 47 s on 8 vCPUs (AMD EPYC).", "HSE06 band edges of the host in our DFT code (10 atoms): 24 s on 8 vCPUs (AMD EPYC).", "DD-RSH-CAM single point, with a search for lower states, in our DFT code (50 atoms): 837 s on 8 vCPUs (Intel Xeon).", "DD-RSH-CAM relaxation, with a search for lower states, in our DFT code, 4 runs (50 to 51 atoms): 168 to 656 s each on 8 vCPUs (AMD EPYC, Intel Xeon).", "DD-RSH-CAM band edges of the host in our DFT code (10 atoms): 14 s on 16 vCPUs (AMD EPYC).", "DD-RSH-CAM relaxation of the host's own cell in our DFT code (10 atoms): 58 s on 8 vCPUs (AMD EPYC).", "DD-RSH-CAM band edges of the host in our DFT code (10 atoms): 74 s on 8 vCPUs (Intel Xeon).", "HSE06 single point of a reference in our DFT code (2 atoms): 15 s on 8 vCPUs (AMD EPYC).", "r²SCAN+rVV10 single point, with a search for lower states, in our DFT code, 3 runs (50 to 51 atoms): 38 to 140 s each on 8 vCPUs (AMD EPYC, Intel Xeon).", "r²SCAN+rVV10 single point of a reference in our DFT code (2 atoms): 6 s on 8 vCPUs (AMD EPYC)."]}